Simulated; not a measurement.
{"film": "amorphous InGaZnO₄", "defect": "one H in an oxygen vacancy", "series": "Single H atoms in oxygen vacancies in amorphous InGaZnO₄, from site to site", "method": "Plane-wave PAW DFT in our DFT code, at the one k-point (¼, ¼, ¼) and at the film's own fixed lattice. r²SCAN found the structures, with the middle of a smooth cutoff at 330 eV in the searches and then at 540 eV. HSE06, DD-PBE0 and HISS are single points at those structures, at 510 eV. DD-PBE0 has 1/ε∞ = 0.276 of exact exchange, by the film's calculated ε∞, and HISS is a double range-separated hybrid. An even number of electrons was relaxed without spin, and then tested for a lower magnetic state in r²SCAN, but in the hybrids only at saddles with a narrow gap. \"HSE06, relaxed\" is no single point, but has each structure converged again in HSE06. At each charge DFT relaxed starting structures about the site, and for a full shell that stayed there a learned potential proposed more. The lowest form at the site was taken, which needn't be the lowest in the cell. Where hops were searched, it then settled, step by step, into any lower minimum that it reaches with its electrons kept, either over less than 0.2 eV or, if that minimum is no hop away, by a way no higher than its lowest hop. Values are for the settled form unless they say otherwise. Only forms with the H on metal were searched, and a hydroxyl beside trapped electrons may lie lower. Further electrons count as the defect's if a metal within 4.2 Å of the H has a good share of them, so their trap may be a new bond beside it. Some starts at −1 moved metals or an O by 1 to 3 Å to make room for one, and how fast such a form arises is unknown. The learned potential followed up only the first round of those starts, and only where that gave a new or lower form. A formation energy has the Fermi level at the conduction edge, counts O from ½O₂ and H from ½H₂ at rest, and has Kumagai and Oba's correction for a charge's images. A level (q/q′) is the Fermi level at which those charges tie. Levels are counted from the same method's conduction edge in the perfect cell, with its atoms at rest, so a negative one is in the gap and a positive one in the band. That edge is at Γ, from a 2×2×2 mesh. Electrons that spread over more than a quarter of the atoms are the band's, and give no value. Atoms' shares and charges, lengths and harmonic wavenumbers are r²SCAN's. A free energy adds the ideal gas and three modes for each atom that comes or goes, and no other change in the film's vibrations or edges. To see whether the glass itself had relaxed, each full shell's form was undone, with any missing O put back in the best of up to 25 holes. A form one hop away wasn't, and may include such a gain. It's the end of one of the lowest few hops, and others may end lower. In, Ga and Zn count as bonded to O within 2.65, 2.35 and 2.5 Å, and to H within 2.45, 2.2 and 2.25. A bond to O is broken or made if it passes that by 0.15 Å on both sides. Coordinates are in Å from the O, the vacant site, the H or the middle of two H.", "film's_making": "The film is modelled by 8 cubic, periodic and stoichiometric cells of 168 atoms, with no surface and no hydrogen of their own. A learned potential cooled each from a melt, at 10 K/ps from 1,900 to 700 K, at no pressure. r²SCAN relaxed the cells to zero pressure, though a cube keeps a shear stress of about 1 GPa, and aged them: it put a vacancy (neutral, and +2) or a proton at each O, or a hydride beside each metal atom, relaxed, undid that and relaxed again, and kept any form that was over 0.04 eV lower with no O–O or metal–metal bond. A wider search can still find lower ones. A sputtered or ALD film isn't made so, and its structure may differ.", "known_errors": "At 34 sites r²SCAN's search was repeated with twice the effort and another seed. Of their 60 forms, 49 kept their energy within 0.05 eV. Seven came out lower, by up to 0.4 eV (about 30% of r²SCAN's gap), and four higher, by up to 0.75. Forms in five compositions were relaxed again in cells eight times as large, in r²SCAN at the lower cutoff and with no new search. Some bare vacancies then gave their electrons to the band, and fell by 0.4 to 1.5 eV (30% of r²SCAN's gap or more), so the small cell can hold forms that a film wouldn't. They were all three neutral ones whose filled level lay within 0.3 eV of the conduction edge, three of 13 from there to 0.7, and seven of nine at +1 within 0.6, but none of 13 deeper forms. With electrons kept at the defect, 39 levels moved by 0.05 eV (root mean square; 4% of that gap), and 81 formation energies by 0.06, but 20 others, in which more than five atoms move over 0.5 Å, by 0.18 (15%). At the same structures, 16 r²SCAN levels differed in VASP by 0.04 eV, and 40 formation energies by 0.07 (root mean squares; 3 and 5% of the gap). From each method's conduction edge, 29 levels lay on average 0.57 eV higher in r²SCAN than in the RPA with G₀W₀'s edge, and 0.40 higher in HSE06 (19 and 14% of G₀W₀'s gap). DD-PBE0's and HISS's differed from the RPA's by 2 and 5% of it (root mean squares), though their gaps are 17% wider. Those tests were made before starts that rearrange the film were added at −1. With about twice the starts, that form's energy then stayed within 0.05 eV at 11 of 16 sites, fell at two, by up to 0.7 eV (about half of r²SCAN's gap), and rose at three, by up to 0.5. In cells eight times as large, 20 forms with two electrons trapped beside one H were relaxed again too. Five of the nine whose filled level lay over r²SCAN's conduction edge or within 0.3 eV of it gave them to the band, but none of 11 deeper ones. With their electrons kept, their levels moved by 0.05 eV (root mean square; 3% of r²SCAN's gap). ", "lab_check": "We found no measured thermodynamic level or formation energy of this defect in an amorphous film, so those and their trends with composition are unchecked. In crystalline ZnO, r²SCAN makes H on an O site a shallow donor, as is observed. Five of hydrogen's harmonic wavenumbers in crystalline ZnO and In₂O₃ were 5.3% from measured ones in r²SCAN (root mean square, with the stretches' anharmonicity taken out), which just misses our bar of 5%. This defect's two were 8% low and 5% high. HSE06's gap of amorphous InGaZnO₄ is 21% under measured ones, and DD-PBE0's and HISS's are 8 to 9% over.", "cell": {"atoms": "In24 Ga24 Zn24 O96", "side_Å": 12.75, "film's_density_g/cm³": 5.84}, "site": "cell 6, site 131 (InGaZn2), an O that was chosen at random, apart from its cell's others", "that_O_in_the_perfect_film": {"its_metals_(and_how_many_O_each_has)": "Ga at 1.86 Å (5 O), Zn at 1.97 Å (4 O), Zn at 2.14 Å (5 O), In at 2.20 Å (5 O)", "Bader_charge_e": -1.31, "electron's_potential_energy_over_the_mean_at_O_eV": -0.03, "atoms_within_3.5_Å_xyz": "O 0.00 0.00 0.00; Ga 0.14 1.39 -1.22; Zn -1.71 -0.90 0.41; Zn -0.07 1.31 1.69; In 1.89 -1.13 0.03; O -1.71 0.32 2.09; O 1.39 -1.23 2.09; O -0.02 2.79 0.23; O -0.12 0.35 -2.88; O -2.51 -0.80 -1.42; O 1.79 -1.60 -1.94; O 1.82 1.80 -1.86; O 3.13 0.52 0.14; O -1.50 2.29 -1.67; Ga -1.25 -1.05 -2.80"}, "cell's_gap_eV": {"r²SCAN": 1.39, "HSE06": 2.47, "DD-PBE0": 3.43, "HISS": 3.43, "HSE06, relaxed": 2.52}, "calculated_static_permittivity_in_the_correction": 13.1, "charges": [{"charge": "+1", "starting_structures": "28", "hydrogen_is": "H on metal", "hydrogen": [{"nearest_O_Å": 2.485, "its_metals": "Zn at 1.57 Å (3 O), In at 2.25 Å (6 O)", "Bader_charge_e": -0.4}], "from_the_chosen_site_Å": 2.33, "film's_change": {"furthest_move": "O by 0.98 Å", "move_over_0.5_Å": "6 O, 1 In, 3 Zn and 1 Ga", "bonds_broken": "1 In–O, 1 Ga–O and 1 Zn–O", "bonds_made": "3 In–O and 1 Ga–O"}, "atoms_within_3.5_Å_xyz": "H 0.00 0.00 0.00; Zn -1.31 0.87 -0.07; In 1.28 -0.98 1.57; O 1.92 -1.50 -0.50; O 2.05 0.97 1.41; O -2.70 -0.06 0.94; O -1.32 2.25 1.42; Zn -1.41 0.72 2.64; O -1.34 -2.69 -0.80; O -0.50 -1.07 2.91; O -2.09 1.48 -1.81; O -0.27 -0.63 -3.16; In 3.10 0.87 -0.41; Zn 1.71 -1.14 -2.54; O 2.27 0.72 -2.26; Ga -0.83 1.12 -3.15", "H's_wavenumbers_cm⁻¹": [1749, 572, 430], "formation_energy_eV": {"r²SCAN": 2.5, "HSE06": 2.5, "DD-PBE0": 2.88, "HISS": 2.9, "HSE06, relaxed": 2.51}, "of_which_the_images'_correction_in_r²SCAN_eV": 0.07, "to_add_for_a_free_energy_eV": {"note": "Those two gases can't be in equilibrium together. In H₂, water sets a far lower potential for O, which wasn't calculated."}}, {"charge": "0", "starting_structures": "11, of which 8 gave electrons to the conduction band", "hydrogen_is": "H on metal", "hydrogen": [{"nearest_O_Å": 2.434, "its_metals": "Zn at 1.57 Å (3 O), In at 2.17 Å (6 O)", "Bader_charge_e": -0.4}], "trapped_electrons": {"of_the_highest_filled_level": "Ga with 4 O has 23% (and gains 0.43 e), Zn with 3 O has 20% (and gains 0.29 e)", "closest_of_those_metals": "Ga–Zn at 2.72 Å, against 2.93 in the perfect film"}, "from_the_chosen_site_Å": 2.36, "film's_change": {"furthest_move": "Zn by 0.86 Å", "move_over_0.5_Å": "2 Zn, 1 In and 2 O", "bonds_broken": "1 Zn–O", "bonds_made": "1 In–O, 1 Ga–O and 1 Zn–O"}, "trapped_electrons'_Kohn–Sham_level_eV": {"r²SCAN": -0.43, "HSE06": -1.08, "DD-PBE0": -1.97, "HISS": -1.78, "HSE06, relaxed": -1.0}, "formation_energy_eV": {"r²SCAN": 4.54, "HSE06": 4.52, "DD-PBE0": 4.57, "HISS": 4.94, "HSE06, relaxed": 4.5}}, {"charge": "−1", "starting_structures": "119, of which 81 gave electrons to the conduction band and 6 trapped their charge elsewhere in the film", "hydrogen_is": "H on metal", "hydrogen": [{"nearest_O_Å": 2.467, "its_metals": "Zn at 1.58 Å (3 O), In at 2.06 Å (6 O)", "Bader_charge_e": -0.42}], "trapped_electrons": {"of_the_highest_filled_level": "Ga with 3 O has 25% (and gains 0.79 e), Zn with 3 O has 21% (and gains 0.47 e)", "closest_of_those_metals": "Ga–Zn at 2.38 Å, against 2.93 in the perfect film"}, "from_the_chosen_site_Å": 2.47, "film's_change": {"furthest_move": "O by 1.18 Å", "move_over_0.5_Å": "2 O, 2 Zn, 2 In and 1 Ga", "bonds_broken": "2 In–O, 1 Ga–O and 1 Zn–O", "bonds_made": "3 In–O, 1 Ga–O and 1 Zn–O"}, "atoms_within_3.5_Å_xyz": "H 0.00 0.00 0.00; Zn -1.27 0.87 -0.38; In 1.31 -0.78 1.39; O 2.00 -1.25 -0.73; O 1.94 1.24 1.14; O -1.24 -2.19 -0.99; O -2.71 0.05 0.66; O -1.17 2.36 1.10; Zn -1.38 0.87 2.36; O -0.50 -0.90 2.73; Zn 0.71 2.92 0.61; In 2.99 0.92 -0.78; O -2.01 1.43 -2.11; O 0.62 -2.91 1.47; O 1.95 0.86 -2.55; In 0.61 -3.21 -0.71; Zn 1.67 -1.07 -2.84", "H's_wavenumbers_cm⁻¹": [1759, 693, 528], "trapped_electrons'_Kohn–Sham_level_eV": {"r²SCAN": -0.56, "HSE06": -1.21, "DD-PBE0": -2.08, "HISS": -1.83, "HSE06, relaxed": -1.22}, "formation_energy_eV": {"r²SCAN": 4.45, "HSE06": 4.22, "DD-PBE0": 3.87, "HISS": 4.25, "HSE06, relaxed": 4.18}, "of_which_the_images'_correction_in_r²SCAN_eV": 0.09, "to_add_for_a_free_energy_eV": {"note": "Those two gases can't be in equilibrium together. In H₂, water sets a far lower potential for O, which wasn't calculated."}}], "level_(+1/−1)_from_the_conduction_edge_eV": {"r²SCAN": 0.97, "HSE06": 0.86, "DD-PBE0": 0.49, "HISS": 0.67, "HSE06, relaxed": 0.84}, "stable_charge_at_the_conduction_edge,_before_any_hop": {"r²SCAN": "+1", "HSE06": "+1", "DD-PBE0": "+1", "HISS": "+1", "HSE06, relaxed": "+1"}, "those_methods_agree_on_it": true, "formation_energy_of_this_site's_vacancy_with_no_H,_before_any_settling_elsewhere,_by_charge_eV": {"+2": {"r²SCAN": 2.55, "HSE06": 2.71, "DD-PBE0": 3.52, "HISS": 3.56, "HSE06, relaxed": 2.73}, "0": {"r²SCAN": 3.88, "HSE06": 3.8, "DD-PBE0": 3.87, "HISS": 4.27, "HSE06, relaxed": 3.79}}, "energy_of_filling_it_from_H₂,_for_each_H,_with_electrons_at_the_conduction_edge_eV": {"from charge 0 to +1": {"r²SCAN": -1.39, "HSE06": -1.3, "DD-PBE0": -0.99, "HISS": -1.36, "HSE06, relaxed": -1.28}, "from charge +2 to +1": {"r²SCAN": -0.05, "HSE06": -0.21, "DD-PBE0": -0.63, "HISS": -0.66, "HSE06, relaxed": -0.22}}, "repeats": [{"method": "r²SCAN in VASP 6.6.1, with its usual PAW potentials (In_d, Ga_d, Zn, O and H), at 600 eV and at the same k-point and structures. Where a filled level lies within 0.5 eV of the conduction edge, the lower of a singlet and a triplet is taken. A charged cell's PBEsol start warns of BRMIX, as it begins from neutral atoms. The gases, the alignment, the gap and the edge are VASP's own, the last two from a run at Γ alone.", "cell's_gap_eV": 1.35, "formation_energy_by_charge_eV": {"+1": 2.62, "−1": 4.39}, "level_(+1/−1)_from_the_conduction_edge_eV": 0.88}], "notes": ["At charge 0, in r²SCAN, the highest filled level lies over the conduction edge or within 0.6 eV of it, so in a larger cell the band may take its electrons."], "note_on_the_runs": "A run of rough relaxations has up to four, with the time of all and the steps of the longest.", "run_times": ["rough r²SCAN relaxations of a search, in our DFT code, 20 runs (168 atoms): 122 to 1,240 s each on 8 vCPUs (AMD EPYC, Intel Xeon).", "relaxations with a learned potential, and not DFT, 2 runs (168 atoms): 8 to 12 s each on one shared H100.", "rough r²SCAN relaxations of a search, in our DFT code, 63 runs (168 atoms): 53 to 2,995 s each on 4 vCPUs (AMD EPYC, AMD EPYC 9755, Intel Xeon).", "r²SCAN relaxation and single point, in our DFT code, 4 runs (168 atoms): 169 to 808 s each on 8 vCPUs (AMD EPYC, AMD EPYC 9755, Intel Xeon).", "single points in HSE06, DD-PBE0, HISS, with the search for lower states, in our DFT code, 3 runs (168 atoms): 46 to 143 s each on one H100.", "HSE06 relaxation and single point, in our DFT code, 3 runs (168 atoms): 24 to 65 s each on one H100.", "single points in HSE06, DD-PBE0, HISS, with the search for lower states, in our DFT code, 2 runs (168 atoms): 39 to 55 s each on one H200.", "HSE06 relaxation and single point, in our DFT code, 2 runs (168 atoms): 20 s each on one H200.", "r²SCAN force constants by finite differences, in our DFT code, 3 runs (168 atoms): 188 to 267 s each on 8 vCPUs (AMD EPYC, AMD EPYC 9755).", "the molecule O₂ in each method, in our DFT code (2 atoms): 231 s on 8 vCPUs (AMD EPYC).", "the molecule H₂ in each method, in our DFT code (2 atoms): 114 s on 8 vCPUs (AMD EPYC).", "r²SCAN relaxation and single point, in our DFT code (168 atoms): 17 s on one H100.", "single points in r²SCAN, HSE06, DD-PBE0, HISS, with the search for lower states, in our DFT code (168 atoms): 146 s on one H100.", "single points in HSE06, with the search for lower states, in our DFT code (168 atoms): 40 s on one H100."]}